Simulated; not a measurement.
{"formula": "GaAlCr2O6", "space_group": "R3", "property": "magnetic ground state among collinear orders", "method": {"name": "r²SCAN+U (U = 1 eV on Cr)", "program": "dft", "known_error": "On oxides and halides with a U in our tests, it told rightly whether a magnet has a net moment or is an antiferromagnet in 158 of 184, missed measured ordered moments by 0.3 μB on average, and gave an order to 10 of 11 that really have none. Its competing phases and elements may have used one too. Put on one zero, their energies agreed within 0.13 meV per atom in nine of ten, but about one magnetic run in fifty ended in another state."}, "notes": ["The moments are spins alone, and a site's is that within a sphere whose radius is about 0.4 of its atom's shortest bond.", "A label such as Cr1 counts that element's sites, in the structure's order.", "In our tests on oxides, the gap in r²SCAN with a U missed measured ones by 0.5 eV on average, and was about as often too wide as too narrow."], "caution": "Some of these results are doubtful; see the notes after them.", "values": {"magnetic_order": "ferromagnetic", "kind_of_order_is_decided_in_this_method": true, "net_moment_μB_per_formula_unit": 6.0, "magnetisation_T": 0.74, "site_moments_μB": {"Cr1": 2.47, "Cr2": 2.46}, "list_of_orders": [{"order": "parallel spins", "energy_meV_per_magnetic_atom": 0}, {"order": "spins opposed in 1/6 of the Cr1–Cr2 pairs at 3.60 Å and 1/6 at 3.64 Å", "energy_meV_per_magnetic_atom": 3.6}, {"order": "spins opposed in 1/3 of the Cr1–Cr2 pairs at 3.60 Å and 1/3 at 3.64 Å", "energy_meV_per_magnetic_atom": 7.5}, {"order": "spins opposed in none of the Cr1–Cr2 pairs at 3.60 Å and all at 3.64 Å", "energy_meV_per_magnetic_atom": 11.5}, {"order": "spins opposed in all of the Cr1–Cr2 pairs at 3.60 Å and none at 3.64 Å", "energy_meV_per_magnetic_atom": 12.0}]}, "structure": {"cell": {"a": 4.944, "c": 13.372}, "sites": [["Ga", "3a", 0, 0, 0], ["Al", "3a", 0, 0, 0.4953], ["Cr", "3a", 0, 0, 0.2932], ["Cr", "3a", 0, 0, 0.796], ["O", "9b", 0.0318, 0.3501, 0.5588], ["O", "9b", 0.0386, 0.6726, 0.0618]], "relaxed_in": "r²SCAN+U (U = 1 eV on Cr)", "starting_structure": "a calculated one from the Alexandria database"}, "ground_state": {"method": "r²SCAN+U", "program": "dft", "energy_above_hull_meV_per_atom": 20}, "notes_on_the_results": {"notes": ["By their coarse meshes of k-points, the list's energies can be several meV off.", "This is the lowest state found from ten collinear starts. The list's distances and energies, per Cr, are from rougher runs with fewer k-points, on the structure relaxed from parallel spins. With the full k-points, and relaxed only where that promised a gain, the best other state of short period lies 7.5 meV per Cr higher. An order that turns over less often, as with two layers up and two down, lies closer to parallel spins, at +3.6 meV per Cr with the full k-points, but isn't counted as the best other state. The list leaves out further states, from +11.7 up."]}}